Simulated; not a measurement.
{"formula": "Rb2Pb4O7", "space_group": "P-1", "property": "surface energy and band edges", "of": {"face": "(0 1 -1)", "termination": "O, with 2 Rb at 0.50 Å and Pb at 1.52 Å beneath it as cut"}, "method": {"name": "r²SCAN on a slab", "program": "dft"}, "notes": ["The cut isn't flat, but goes round some atoms.", "The cut breaks 10.5 Rb–O (2.92 to 2.93 Å) and 2.6 Pb–O (2.16 Å) bonds per nm², for the two new faces together.", "The slab is bare and stoichiometric. A learned potential (PET-OMat) chose its cut and starting positions, from which r²SCAN relaxed it, with its middle held.", "The values leave out spin–orbit coupling.", "The remaining notes are on the crystal's structure and ground state.", "The gap in r²SCAN is typically 20 to 30% too narrow, by our tests."], "caution": "Some of these results are doubtful; see the notes after them.", "structure": {"cell": {"a": 6.685, "b": 7.393, "c": 10.446, "alpha": 101.59, "beta": 99.19, "gamma": 90.01}, "sites": [["Rb", "2i", 0.0764, 0.3309, 0.3148], ["Rb", "2i", 0.4185, 0.6685, 0.685], ["Pb", "2i", 0.0924, 0.8512, 0.3755], ["Pb", "2i", 0.2423, 0.1079, 0.9678], ["Pb", "2i", 0.2659, 0.6622, 0.0635], ["Pb", "2i", 0.4043, 0.1494, 0.6237], ["O", "2i", 0.0463, 0.8464, 0.1668], ["O", "2i", 0.1497, 0.9376, 0.5965], ["O", "2i", 0.1542, 0.3365, 0.6197], ["O", "2i", 0.2277, 0.8115, 0.9043], ["O", "2i", 0.3412, 0.6614, 0.3666], ["O", "2i", 0.3517, 0.0626, 0.4043], ["O", "2i", 0.4621, 0.1556, 0.8328]], "relaxed_in": "r²SCAN", "starting_structure": "a calculated one from the Materials Project", "slab": {"atoms": 78, "thickness_A": 19.6, "surface_cell": {"a": 6.68, "b": 11.52, "gamma": 81.7}}}, "values": {"surface_energy_J_per_m2": null, "ionisation_energy_eV": null, "electron_affinity_eV": null}, "ground_state": {"method": "r²SCAN", "program": "dft", "energy_above_hull_meV_per_atom": 0, "magnetic_order": "none"}, "notes_on_the_results": {"notes": ["More than 3.5 Å below the face, neighbouring atoms move 0.6 Å against each other as the slab relaxes, so it may no longer be a piece of this crystal. So its figures are unreliable, and none is given as a value."], "on_the_method": {"known_error": "None applies, since it gives no value."}}, "run_times": {"this_property": ["The learned potential PET-OMat, first guess at the structure, which DFT may not use (26 atoms): 9 s on 4 vCPUs (AMD EPYC).", "The learned potential PET-OMat, screening and relaxations of candidate slabs, 4 runs: from 2.8 min (at most 128 atoms, 1 face) to 10 min (at most 200 atoms, 2 faces) on 16 vCPUs, summing to 29 min.", "r²SCAN relaxation in a fixed cell, 10 runs (cell with vacuum): from 26 s (52 atoms, 6 k-points, 7 steps) to 88 s (78 atoms, 6 k-points, 8 steps) on 16 vCPUs, summing to 9.1 min.", "r²SCAN single point, 18 runs: from 7 s (26 atoms, 3×3×3 k-mesh) to 76 s (78 atoms, 6 k-points, cell with vacuum) on 16 vCPUs, summing to 7.8 min.", "r²SCAN single point with band energies, 6 runs: from 8 s (26 atoms, 36 k-points, bands at 1 k-point) to 2.7 min (78 atoms, 20 k-points, bands at 20 k-points, cell with vacuum) on 16 vCPUs, summing to 6.7 min.", "r²SCAN single point with band energies (26 atoms, 18 k-points, bands at 1 k-point): 24 s on 4 vCPUs (Intel Xeon).", "HSE06 single point with band energies (26 atoms, 36 k-points, bands at 1 k-point): 57 s on 32 vCPUs (Intel Xeon).", "HSE06 single point, 4 runs (52 atoms, cell with vacuum): from 45 s (4 k-points) to 4.3 min (9 k-points) on 16 vCPUs, summing to 8.7 min.", "Together these used 17 vCPU-hours.", "These runs were for 5 cuts of its faces together."]}}